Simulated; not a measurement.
{"formula": "Ba5Cu2S6", "space_group": "Pbam", "property": "relaxed structure and formation energy", "method": {"name": "r²SCAN+rVV10", "program": "dft"}, "notes": ["A learned potential took the relaxation's first steps, and DFT finished it. No distortion of lower symmetry was looked for, except any that an order of spins or orbitals brings, so the crystal may be unstable against one.", "The hull is built from a list of measured and predicted phases of these elements, in the same method. Most of those were relaxed by a learned potential and then loosely by DFT, which in a few left the potential's cell as it was.", "In our tests the cohesive energies of 22 transition metals missed by 0.4 eV per atom on average, and a compound carries its elements' errors in proportion.", "A label such as Ba1 counts that element's sites, in the structure's order.", "The formation energy is relative to bcc Ba, fcc Cu and orthorhombic S₈.", "Our list of phases has no other structure of this formula, so none was compared.", "r²SCAN+rVV10 puts Cu's and Ag's filled d levels too high, so such a compound's gap is typically 0.6 to 1.1 eV too narrow, and can close."], "values": {"formation_energy_eV_per_atom": -1.841, "energy_above_hull_meV_per_atom": 106, "cohesive_energy_eV_per_atom": 4.75, "band_gap_eV": 1.11, "gap_is_direct": true, "least_direct_gap_eV": 1.11, "density_g_per_cm3": 4.54, "volume_Å3_per_atom": 28.29, "magnetic_order": "none", "dimensions_of_bonding": 3, "is_polar": false, "nearest_neighbours_Å": {"Cu–S": 2.25, "Ba–S": 3.07}, "neighbours": {"Ba1": "6 S (4 at 3.21 and 2 at 3.24 Å) [BaS₆ octahedron, angles 80 to 100°]", "Ba2": "7 S at 3.17 to 3.54 Å and 2 Cu at 3.54 Å", "Ba3": "6 S at 3.07 to 3.26 Å [BaS₆ octahedron, angles 75 to 106°]", "Cu": "3 S (2 at 2.25 and 1 at 2.36 Å) [CuS₃ trigonal plane]", "S1": "2 Cu at 2.25 Å (132° apart) and 4 Ba at 3.07 to 3.54 Å", "S2": "1 Cu at 2.36 Å and 6 Ba (2 at 3.08, 2 at 3.25 and 2 at 3.30 Å)", "S3": "6 Ba (2 at 3.17, 2 at 3.20 and 2 at 3.21 Å)"}, "shortest_distances_of_other_pairs_Å": {"Ba–Cu": 3.4, "Ba–Ba": 3.73}, "lowest_mixture_of_other_formulas": [{"formula": "BaS", "space_group": "Fm-3m", "share_of_atoms": 0.615, "formation_energy_eV_per_atom": -2.448, "structure_is_from": "the Materials Project"}, {"formula": "BaCu2S2", "space_group": "Pnma", "share_of_atoms": 0.385, "formation_energy_eV_per_atom": -1.144, "structure_is_from": "the Materials Project"}], "energy_above_that_mixture_meV_per_atom": 106}, "structure": {"cell": {"a": 12.394, "b": 14.407, "c": 4.12}, "sites": [["Ba", "2a", 0, 0, 0], ["Ba", "4g", 0.1384, 0.4494, 0], ["Ba", "4g", 0.151, 0.7459, 0], ["Cu", "4h", 0.0671, 0.2595, 0.5], ["S", "4g", 0.1059, 0.2053, 0], ["S", "4h", 0.0512, 0.6124, 0.5], ["S", "4h", 0.1719, 0.9149, 0.5]], "relaxed_in": "r²SCAN+rVV10", "before_relaxation": {"source": "a calculated one from the Alexandria database", "space_group": "Pbam", "cell": {"a": 12.547, "b": 14.643, "c": 4.163}, "sites": [["Ba", "2a", 0, 0, 0], ["Ba", "4g", 0.139, 0.4483, 0], ["Ba", "4g", 0.1496, 0.7452, 0], ["Cu", "4h", 0.0673, 0.2609, 0.5], ["S", "4g", 0.1063, 0.2068, 0], ["S", "4h", 0.0513, 0.6117, 0.5], ["S", "4h", 0.1707, 0.9145, 0.5]]}}, "notes_on_the_results": {"notes": ["Through its 6 S, Ba1 shares faces with 2 Ba, edges with 4 Ba, and corners with 12 Ba (Ba–S–Ba 125 to 163°) and 4 Cu. Through its 7 S, Ba2 shares faces with 5 Ba, edges with 4 Ba and 2 Cu, and corners with 9 Ba and 2 Cu. Through its 6 S, Ba3 shares faces with 3 Ba, edges with 3 Ba and 2 Cu, and corners with 11 Ba (Ba–S–Ba 125 to 157°) and 2 Cu. Through its 3 S, Cu shares edges with 4 Ba, and corners with 6 Ba and 2 Cu (Cu–S–Cu 132°).", "No moments survive from a start with parallel spins.", "The band gap is direct, at Γ."], "on_the_method": {"known_error": "On compounds with a large volume per atom in our tests, it missed measured formation enthalpies by 0.06 eV per atom and volumes by 1.7% on average. Its competing phases and elements may have used any of our builds. Put on one zero, their energies agreed within 0.13 meV per atom in nine of ten, but about one magnetic run in fifty ended in another state."}}, "run_times": {"relaxation_and_ground_state": ["The learned potential PET-MAD, first guess at the structure, which DFT may not use (26 atoms): 17 s on 4 vCPUs (AMD EPYC).", "r²SCAN+rVV10 single point, 2 runs (26 atoms): 11 s (12 k-points, spin-polarised) and 19 s (81 k-points) on 16 vCPUs (AMD EPYC).", "r²SCAN+rVV10 relaxation (26 atoms, 12 k-points, 4 steps): 13 s on 16 vCPUs (AMD EPYC).", "r²SCAN+rVV10 single point with band energies (26 atoms, 12 k-points, bands at 45 k-points): 22 s on 16 vCPUs (AMD EPYC).", "r²SCAN+rVV10 single point with band energies (26 atoms, 12 k-points, bands at 4 k-points): 20 s on 4 vCPUs (AMD EPYC).", "Together these used 20 vCPU-minutes."]}}